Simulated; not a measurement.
{"formula": "La2GaAl7", "space_group": "P-4m2", "property": "relaxed structure and formation energy", "method": {"name": "r²SCAN", "program": "dft", "known_error": "On alloys and other crystals with few anions or none in our tests, it missed measured formation enthalpies by 0.05 eV per atom and volumes by 1.5% on average. Its competing phases and elements may have used any of our builds. Put on one zero, their energies agreed within 0.13 meV per atom in nine of ten, but about one magnetic run in fifty ended in another state."}, "notes": ["A learned potential took the relaxation's first steps, and DFT finished it. No distortion of lower symmetry was looked for, except any that an order of spins or orbitals brings, so the crystal may be unstable against one.", "The hull is built from a list of measured and predicted phases of these elements, in the same method. Most of those were relaxed by a learned potential and then loosely by DFT, which in a few left the potential's cell as it was.", "The states at the Fermi level are averaged over about 0.1 eV.", "A label such as Al1 counts that element's sites, in the structure's order.", "The formation energy is relative to double hcp La, α-Ga and fcc Al."], "structure": {"cell": {"a": 4.404, "c": 10.918}, "sites": [["La", "2g", 0, 0.5, 0.2486], ["Ga", "1a", 0, 0, 0], ["Al", "1b", 0.5, 0.5, 0], ["Al", "1c", 0.5, 0.5, 0.5], ["Al", "1d", 0, 0, 0.5], ["Al", "2g", 0, 0.5, 0.6346], ["Al", "2g", 0, 0.5, 0.8694]], "relaxed_in": "r²SCAN", "before_relaxation": {"source": "a calculated one from the Alexandria database", "space_group": "P-4m2", "cell": {"a": 4.355, "c": 11.207}, "sites": [["La", "2g", 0, 0.5, 0.2498], ["Ga", "1a", 0, 0, 0], ["Al", "1b", 0.5, 0.5, 0], ["Al", "1c", 0.5, 0.5, 0.5], ["Al", "1d", 0, 0, 0.5], ["Al", "2g", 0, 0.5, 0.6368], ["Al", "2g", 0, 0.5, 0.8655]]}}, "values": {"formation_energy_eV_per_atom": -0.395, "energy_above_hull_meV_per_atom": 33, "cohesive_energy_eV_per_atom": 3.98, "band_gap_eV": 0.0, "states_at_fermi_level_per_eV_per_atom": 0.46, "unenhanced_sommerfeld_coefficient_mJ_per_K2_per_mol_of_atoms": 1.09, "density_g_per_cm3": 4.21, "volume_Å3_per_atom": 21.17, "magnetic_order": "none", "dimensions_of_bonding": 3, "is_polar": false, "nearest_neighbours_Å": {"Al–Al": 2.56, "Ga–Al": 2.62, "La–Al": 3.36}, "neighbours": {"La": "14 Al at 3.36 to 3.52 Å and 2 Ga at 3.49 Å", "Ga": "8 Al (4 at 2.62 and 4 at 3.11 Å) and 4 La at 3.49 Å [distorted cuboctahedron]", "Al1": "4 Al at 2.62 Å, 4 Ga at 3.11 Å and 4 La at 3.49 Å [distorted cuboctahedron]", "Al2 and Al3": "8 Al (4 at 2.65 and 4 at 3.11 Å) and 4 La at 3.52 Å [distorted cuboctahedron]", "Al4": "5 Al (1 at 2.56 and 4 at 2.65 Å) and 4 La at 3.36 Å", "Al5": "3 Al (1 at 2.56 and 2 at 2.62 Å), 2 Ga at 2.62 Å and 4 La at 3.37 Å"}, "lowest_mixture_of_other_formulas": [{"formula": "LaGaAl3", "space_group": "I4mm", "share_of_atoms": 0.5, "formation_energy_eV_per_atom": -0.469, "structure_is_from": "Alexandria"}, {"formula": "La3Al11", "space_group": "Immm", "share_of_atoms": 0.467, "formation_energy_eV_per_atom": -0.414, "structure_is_from": "the Materials Project"}, {"formula": "Al", "share_of_atoms": 0.033}], "energy_above_that_mixture_meV_per_atom": 33}, "notes_on_the_results": {"notes": ["Another structure of this formula, one built by analogy with a form of La₂CuAl₇, in space group P4mm, lies 30 meV per atom below the crystal. That structure has a formation energy of −0.425 eV per atom and 20.9 Å³ per atom, and is listed with 10 atoms in its primitive cell. On its own mesh of k-points, that structure's gap is zero in r²SCAN.", "No lower state came from starting with parallel or opposed spins."]}, "run_times": {"relaxation_and_ground_state": ["The learned potential PET-MAD, first guess at the structure, which DFT may not use (10 atoms): 12 s on 4 vCPUs (AMD EPYC).", "r²SCAN single point, 8 runs: from 10 s (10 atoms, 144 k-points, light settings) to 32 s (20 atoms, 72 k-points, spin-polarised, light settings) on 4 vCPUs (Intel Xeon), summing to 3.1 min.", "r²SCAN single point, 2 runs (20 atoms, 72 k-points, spin-polarised, light settings): 8 to 11 s each on 16 vCPUs (AMD EPYC).", "r²SCAN relaxation, 2 runs (10 atoms, 5 steps): 21 s (196 k-points) and 22 s (384 k-points) on 16 vCPUs (Intel Xeon).", "r²SCAN single point with band energies (10 atoms, 200 k-points, bands at 121 k-points): 19 s on 16 vCPUs (Intel Xeon).", "Together these used 35 vCPU-minutes."]}}